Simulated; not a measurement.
{"step": "Mo((CH3)3CN)2(N(CH3)2)2* → Mo((CH3)3CN)2(N(CH3)2)* + N(CH3)2*", "face": "Mo₃Si(110)", "about": "Part of a network of reactions for the thermal atomic layer deposition of Mo3Si on itself. The slab was cut from the crystal at rev-vdW-DF2's lattice (a = 4.891 Å), and is 6.7 Å thick, with its lowest 44% of atoms held and Si outermost. In rev-vdW-DF2 it had the lowest surface energy of 15 endings of 5 low-index faces that aren't polar, each in its smallest cell, at chemical potentials midway between those of the film's equilibria with its two neighbouring solids. In rev-vdW-DF2's tests of this slab with Cl, CO and an adatom, a finer k-mesh than the energies' moved an energy of adsorption by up to 0.008 eV (0.5%), a wider cell (where the site was the same) by 0.005 eV (0.3%), and more held layers by 0.05 eV (3.1%), where the percentages are of those energies' mean size.", "method": "Plane-wave PAW DFT in our DFT code. rev-vdW-DF2 made the structures and vibrations, from starts that learned potentials proposed, and r²SCAN+rVV10, optB88-vdW and RPBE are single points on those structures. optB88-vdW is close kin to rev-vdW-DF2, so their agreement shows little, and RPBE has no dispersion, so it binds large fragments too weakly. A star marks what is adsorbed. Each fragment is alone in its cell on a clean face, where a film that grows is crowded and rough. Energies are electronic, with no zero-point energy unless they say so. The slab is Mo72Si36, with its lowest 48 atoms held, in a cell of 2.03 nm² by 27.5 Å, with a dipole correction. Its k-mesh is 2×2 shifted for structures and 2×2 shifted for energies, which are extrapolated from a Gaussian smearing of 0.2 eV. Each energy had a search for lower electronic states. rev-vdW-DF2's also tested for a magnet, and the other methods have spin only where it found one. Wavenumbers are with the slab held still, so by the reduced mass the stretch of a bond to one of its atoms is too low, by up to about half where that atom is much the lighter. Reactants and products are each at their lowest found, and apart, from runs that aren't among those timed here. For a metal complex that any cycle doses, a whole silane, H2, O2, O3 and N2O, that is only among the forms in which it lands from the gas. Free molecules and solids were relaxed in rev-vdW-DF2 too, in cells and meshes of their own, and each method has one cutoff for them and the slab. Atoms count as bonded within 1.22 times the sum of their covalent radii plus 0.1 Å, and hollows of different stacking aren't told apart.", "search": "The learned potential PET-MAD began 18 scans and 40 guesses with the bonds half made, and refined the lowest, which it also tried at 24 other places. Another learned potential climbed from 32 copies of the lowest tops. A second search began from a low pose of Mo((CH3)3CN)2(N(CH3)2)2* that DFT had relaxed, and DFT also tried pulling that apart. DFT tried 3 of the lowest paths, and a lower one may exist. Moves between sites and conformers are taken to be faster than the step. One calculator jumped between all these structures, which is the likely cause of any warning on its trajectory's energy.", "known_errors": ["Against 15 barriers of small molecules on Ru, Rh, Ir and NiAl, derived from measurements (three are those of functionals that match molecular beams, one of them RPBE), the mean absolute error was 0.41 eV (46% of the mean size) in rev-vdW-DF2, 0.50 (55%) in r²SCAN+rVV10, 0.35 (39%) in optB88-vdW and 0.16 (18%) in RPBE. On average rev-vdW-DF2 put the 7 from the gas 0.56 eV (77%) too low, the 5 splittings on the surface 0.29 eV (31%) too low and the 3 recombinations 0.28 eV (22%) too high. In rev-vdW-DF2, 29 differences between them of over 0.2 eV (0.87 on average) were 58% off, and 86% had the right sign. So rev-vdW-DF2 missed our pass mark (0.2 eV and 25%, with differences under 50% off and 85% right in sign). RPBE met it. Trends between faces are barely tested. No measured case had a halogen, a precursor or a large ligand, or was on Mo or a silicide.", "In all 26 whole reactions that were checked against tabulated enthalpies (of metal halides, carbonyls and RuO₄), all four methods put the way from the gaseous precursor to the film too far uphill, by a mean 1.6 to 1.9 eV a molecule (47% to 57% of the mean size). Their spread doesn't show this error, and how it's shared among the steps is unknown.", "A random 162 steps were searched again on PET-MAD alone, about three times as hard and from another seed. In rev-vdW-DF2 its top was over 0.1 eV lower (about 14% of a typical barrier) in 24, and that much higher in 11. Only 10 of the lower ones were converged saddles that lead to the products, and those were at most 0.5 eV lower.", "As a test of the program alone, VASP made r²SCAN+rVV10 single points on the same structures for 1099 steps of smaller fragments without spin. Its barriers differed from our DFT code's by a mean 0.004 eV (0.6% of their mean size), and by at most 0.03."], "outcome": "The top is a saddle that was converged on DFT's forces, with a negative curvature along its mode. DFT relaxations from its two sides gave the structures before and after it. Those could stop at 0.05 eV/Å, so either may be a shelf and no true minimum.", "top_above_the_reactants_eV": {"r²SCAN+rVV10": 1.03, "optB88-vdW": 0.79, "RPBE": 0.41}, "top_above_the_free_molecule_eV": {"r²SCAN+rVV10": -2.51, "optB88-vdW": -2.53, "RPBE": 0.87, "signs": "differ, but only by RPBE's"}, "reaction_energy_eV": {"rev-vdW-DF2": -0.65, "r²SCAN+rVV10": -0.68, "optB88-vdW": -0.58, "RPBE": -1.28, "range": "0.70 eV, 88% of their mean size (0.10 eV without RPBE)", "signs": "agree"}, "rates": {"about": "By transition-state theory, at kT/h over the highest in free energy of the top and the two sides, with no tunnelling, diffusion or count of equivalent paths. Where two fragments meet, a constant is per site, and is to be multiplied by both coverages. The adsorbate's atoms vibrate harmonically on a rigid slab, with imaginary modes and those under 50 cm⁻¹ raised to that, which understates the entropy of what is loosely bound.", "°C": [200, 300, 400], "forward": {"rev-vdW-DF2_zero_point_change_to_the_top_eV": 0.0, "rev-vdW-DF2_prefactor_over_the_top_at_300_°C_per_s": "1.5e+13", "log10_rate_constant_per_s": {"rev-vdW-DF2": [4.1, 5.7, 6.9], "r²SCAN+rVV10": [2.2, 4.1, 5.5], "optB88-vdW": [4.8, 6.3, 7.3], "RPBE": [8.8, 9.6, 10.1], "range": [6.6, 5.5, 4.6], "range_without_RPBE": [2.6, 2.2, 1.8]}}, "backward": {"rev-vdW-DF2_zero_point_change_to_the_top_eV": -0.01, "rev-vdW-DF2_prefactor_over_the_top_at_300_°C_per_s": "1.0e+12", "log10_rate_constant_per_s": {"rev-vdW-DF2": [-3.8, -1.1, 0.9], "r²SCAN+rVV10": [-6.1, -2.9, -0.7], "optB88-vdW": [-2.5, 0.1, 1.8], "RPBE": [-5.9, -2.8, -0.6], "range": [3.6, 3.0, 2.5], "range_without_RPBE": [3.6, 3.0, 2.5]}}, "from_the_gas": {"about": "Of an ideal gas that is trapped at every collision, and then either leaves or takes this step, on 15 sites a nm².", "collisions_per_site_and_s_at_10_Pa": [4500.0, 4100.0, 3700.0], "log10_chance_per_collision": {"rev-vdW-DF2": [0.0, 0.0, 0.0], "r²SCAN+rVV10": [0.0, 0.0, 0.0], "optB88-vdW": [0.0, 0.0, 0.0], "RPBE": [-20.7, -18.9, -17.7], "range": [20.7, 18.9, 17.7], "range_without_RPBE": [0.0, 0.0, 0.0]}}}, "in_rev-vdW-DF2": {"apart": {"Mo((CH3)3CN)2(N(CH3)2)2*": "Mo to 2 Mo and 2 Si; N to 1 Mo; N to 1 Si (×2)", "Mo((CH3)3CN)2(N(CH3)2)*": "Mo to 2 Mo and 2 Si; N to 1 Si (×2)", "N(CH3)2*": "N to 1 Mo and 1 Si"}, "along_the_path": {"before": {"eV_against_the_top_on_the_structures_mesh": -0.32, "parting_Mo1–N43_Å": 2.23, "bonded": "Mo to 1 Mo and 1 Si; N to 1 Mo (×3)"}, "top": {"eV_against_the_top_on_the_structures_mesh": 0.0, "parting_Mo1–N43_Å": 2.96, "bonded": "Mo to 2 Mo and 1 Si; N to 1 Mo (×3)"}, "after": {"eV_against_the_top_on_the_structures_mesh": -0.81, "parting_Mo1–N43_Å": 4.49, "bonded": "Mo to 2 Mo and 1 Si; N to 1 Mo (×2); N to 1 Mo and 1 Si"}}, "at_the_top": {"bonds_to_the_slab_Å": {"Mo1–Si(s)": [2.42], "Mo1–Mo(s)": [3.01, 3.17], "N29–Mo(s)": [2.18], "N34–Mo(s)": [2.28], "N43–Mo(s)": [2.06]}, "own_bonds_Å": {"C2–C6": 1.54, "C6–C7": 1.54, "C6–C11": 1.54, "Mo1–N15": 1.78, "C6–N15": 1.45, "C16–C20": 1.53, "C20–C21": 1.54, "C20–C25": 1.53, "Mo1–N29": 1.88, "C20–N29": 1.5, "Mo1–N34": 2.11, "C30–N34": 1.48, "N34–C35": 1.47, "C39–N43": 1.46, "N43–C44": 1.45}, "bader_charge_e": -0.6, "bader_charges_e": {"Mo1": 1.62, "C2": 0.03, "C6": 0.38, "C7": 0.03, "C11": 0.03, "N15": -1.04, "C16": 0.01, "C20": 0.33, "C21": 0.01, "C25": 0.02, "N29": -1.08, "C30": 0.28, "N34": -1.08, "C35": 0.3, "C39": 0.31, "N43": -1.06, "C44": 0.33}, "work_function_eV": {"clean": 4.7, "with_it": 3.86}, "d_band_centre_of_the_bonded_atoms_when_clean_eV": -0.28, "largest_move_of_a_slab_atom_Å": 0.33, "wavenumbers_cm-1": "93i 51 56 60 69 80 93 109 120 127 136 144 165 182 183 191 197 209 215 225 232 237 243 254 262 263 268 279 282 297 304 304 312 316 324 328 361 374 375 384 456 470 492 500 509 521 523 556 604 782 784 887 891 892 894 898 917 917 925 927 995 1003 1005 1006 1008 1015 1040 1052 1073 1095 1099 1111 1128 1141 1174 1177 1184 1187 1188 1192 1195 1331 1336 1336 1341 1364 1365 1367 1372 1384 1391 1399 1403 1405 1410 1410 1417 1419 1420 1423 1425 1427 1430 1432 1434 1440 1441 1444 1449 1455 1462 2810 2816 2885 2890 2925 2941 2942 2944 2948 2949 2950 2955 2973 2983 3004 3008 3011 3013 3014 3017 3017 3020 3022 3024 3027 3030 3031 3035 3037 3041"}}, "notes": ["Whatever has over nine atoms other than H is in a wider cell than the rest. Each energy is taken against its own cell's clean slab.", "In RPBE the reactant lies above the free molecule at this structure, so that method's rates here mean little."], "run_times": ["a search for a fragment's poses with the learned potential PET-MAD (155 atoms): 1,518 s on 16 vCPUs (AMD EPYC).", "a search for a step's saddles with the learned potential PET-MAD, 2 runs (155 atoms): 1,759 to 3,310 s each on 16 vCPUs (AMD EPYC).", "rev-vdW-DF2 search for a saddle and its ends in our DFT code, with the learned potential PET-MAD choosing the steps, 4 runs (155 atoms): 811 to 18,840 s each on 16 vCPUs (AMD EPYC, Intel Xeon).", "rev-vdW-DF2 relaxation of a slab in our DFT code (108 atoms): 55 s on 16 vCPUs (AMD EPYC).", "rev-vdW-DF2 single point on a slab in our DFT code, with a search for lower electronic states, 3 runs (108 to 155 atoms): 47 to 371 s each on 16 vCPUs (AMD EPYC).", "r²SCAN+rVV10 single point on a slab in our DFT code, with a search for lower electronic states, 2 runs (108 to 155 atoms): 133 to 223 s each on 16 vCPUs (AMD EPYC).", "optB88-vdW single point on a slab in our DFT code, with a search for lower electronic states, 2 runs (108 to 155 atoms): 56 to 158 s each on 16 vCPUs (AMD EPYC, Intel Xeon).", "RPBE single point on a slab in our DFT code, with a search for lower electronic states, 2 runs (108 to 155 atoms): 42 to 145 s each on 16 vCPUs (AMD EPYC, Intel Xeon).", "searches for saddles and their ends with a learned potential, and not DFT (155 atoms): 13 s on one shared H100.", "rev-vdW-DF2 force constants of an adsorbate by finite differences in our DFT code, 8 runs (155 atoms): 1,163 to 2,712 s each on 16 vCPUs (AMD EPYC, Intel Xeon)."]}